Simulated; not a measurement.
{"formula": "Li2CaNpF8", "space_group": "C2", "property": "effective masses", "method": {"name": "r²SCAN without spin–orbit coupling or phonons, as the bare bands' conductivity masses, averaged over each edge's carriers at 300 K", "program": "The DFT code and BoltzTraP2 26.3.1"}, "notes": ["A carrier's mass is the harmonic mean over directions.", "The distance to the next band is the least at one k-point, among the states within 0.1 eV of the edge.", "The masses are averaged over magnetic domains.", "The moments are held in their order, which a real crystal may have lost at 300 K. Another order, even of nearly the same energy, can halve or double a heavy mass.", "Values are capped at 50 mₑ. A heavier mass is only rough, and the interpolation's noise can make it far too light.", "In reality an actinide's 5f bands are much changed by spin–orbit coupling and by correlation, which are left out, so the figures for any edge that is made of them are only a rough guide.", "The remaining notes are on the crystal's structure and ground state.", "A partly filled 5f shell has several states in r²SCAN, and a calculation can end in one that is up to 0.1 eV per atom above the lowest, with another gap and another ranking of the magnetic orders.", "The ground state's moments on neptunium are the spins alone, without the orbital moments that spin–orbit coupling brings. The real moments on neptunium, and their order, may be quite different, or they may vanish.", "r²SCAN puts the filled 5f levels of neptunium too high and the empty ones too low, so the real gap may be much wider than r²SCAN's, as it was by 1.5 to 2 eV in our tests of three dioxides.", "With spin–orbit coupling a gap in r²SCAN is usually too narrow, so it needn't be nearer the real one than the gap without.", "r²SCAN can choose the wrong magnetic order, or give one to a crystal that really has none."], "caution": "Some of these results are doubtful; see the notes after them.", "values": {"electron_mass_mₑ": "over 50", "electron_masses_by_direction_mₑ": {"normal to the bc plane": "over 50", "along b": "over 50", "along c": "over 50"}, "electron_density_of_states_mass_mₑ": 32, "effective_density_of_conduction_states_at_300_K_per_cm3": 4.5e+21, "distance_to_the_next_conduction_band_of_its_spin_eV": 0.16, "hole_mass_mₑ": "over 50", "hole_masses_by_direction_mₑ": {"along b": "over 50", "at 21° from the normal to the ab plane": "over 50", "at 2° from [10−1]": "over 50"}, "hole_density_of_states_mass_mₑ": 32, "effective_density_of_valence_states_at_300_K_per_cm3": 4.6e+21, "distance_to_the_next_valence_band_of_its_spin_eV": 0.05}, "structure": {"cell": {"a": 7.289, "b": 10.95, "c": 5.158, "beta": 134.11}, "sites": [["Li", "2a", 0, 0, 0], ["Li", "2b", 0, 0.2337, 0.5], ["Ca", "2a", 0, 0.4923, 0], ["Np", "2b", 0, 0.7459, 0.5], ["F", "4c", 0.1532, 0.9065, 0.8796], ["F", "4c", 0.1621, 0.3188, 0.3852], ["F", "4c", 0.2235, 0.5783, 0.5612], ["F", "4c", 0.2243, 0.6606, 0.0513]], "relaxed_in": "r²SCAN", "starting_structure": "a calculated one from the Alexandria database"}, "ground_state": {"method": "r²SCAN", "program": "dft", "energy_above_hull_meV_per_atom": 0, "magnetic_order": "antiferromagnetic"}, "notes_on_the_results": {"notes": ["Electrons: 190 mₑ normal to the bc plane, 3800 along b and 17000 along c, with a harmonic mean of 540. Their density-of-states mass, with all bands and valleys, is 31.8 mₑ. At the edge's own wavevector, the next band of its spin lies 0.19 eV higher. Among the states within 0.1 eV of the edge, that vertical distance falls to about 0.16 eV.", "Holes: 250 mₑ along b, 420 at 21° from the normal to the ab plane and 1600 at 2° from [10−1], with a harmonic mean of 430. Their density-of-states mass, with all bands and valleys, is 32.3 mₑ. At the edge's own wavevector, the next band of its spin lies 0.09 eV lower. Among the states within 0.1 eV of the edge, that vertical distance falls to about 0.05 eV.", "The gap of these bands, 1.73 eV, is well under HSE06's, 4.07, so their edges may be other states than the real ones, or have other shapes.", "The magnetic cell is twice as large as the crystal's primitive cell. That folds the bands, so the next band can be the same one, brought from another wavevector.", "The remaining notes are on the crystal's structure and ground state.", "Against the structure on which the magnetic orders were first compared, the lowest one's relaxation shifts atoms by up to 0.06 Å."], "on_the_method": {"known_error": "We have no test on magnets or on bands as narrow as its electrons' and holes', whose masses depend strongly on the functional, and whose real carriers often hop as small polarons."}}, "run_times": {"this_property": ["r²SCAN single point with band energies, 4 runs (24 atoms, 128 k-points, spin-polarised): from 7.9 min (bands at 99 k-points) to 15 min (bands at 320 k-points) on 16 vCPUs, summing to 49 min.", "BoltzTraP2, band interpolation and Boltzmann transport (24 atoms, 12 bands, 99 irreducible k-points): 6 s on 4 vCPUs (AMD EPYC).", "Together these used 13 vCPU-hours."]}}